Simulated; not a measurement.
{"formula": "ZrMnAl5", "space_group": "P4/mmm", "property": "electric field gradients and quadrupole couplings", "method": {"name": "r²SCAN", "program": "dft", "known_error": "In our tests on 74 crystals, none a known magnet or with a U, 83 quadrupole couplings lay typically 10% from the measured ones, but small ones can be far off, and in four salts with nearly degenerate d orbitals Fe's Mössbauer splittings were mostly 1.6 to 3 times too large."}, "notes": ["The gradients are for atoms at rest. Vzz is the tensor's principal value of largest size. A coupling is the size of eQVzz/h, for the isotope's tabulated quadrupole moment Q (Stone, IAEA, INDC(NDS)-0833, 2021). A site's number counts its element's sites in the structure's order.", "The gradients are those of the magnetic state, whose order, uneven filling of the orbitals or slight distortion can give a site a gradient or an asymmetry that the structure's symmetry forbids. Where it makes a site's atoms differ, the largest is given. An NQR line leaves out the hyperfine field of that order, which would split it.", "The remaining notes are on the crystal's structure and ground state.", "r²SCAN can give a metal moments that are too large, or that the real one lacks, and can choose the wrong order."], "caution": "Some of these results are doubtful; see the notes after them.", "structure": {"cell": {"a": 4.174, "c": 6.737}, "sites": [["Zr", "1a", 0, 0, 0], ["Mn", "1b", 0, 0, 0.5], ["Al", "1c", 0.5, 0.5, 0], ["Al", "4i", 0, 0.5, 0.3038]], "relaxed_in": "r²SCAN", "starting_structure": "a calculated one from the Open Quantum Materials Database"}, "values": {"sites": {"Zr": {"Vzz_1e21_V_per_m2": -4.68, "asymmetry": 0.0, "isotope": "91Zr", "quadrupole_coupling_size_MHz": 19.9, "highest_NQR_line_MHz": 5.97}, "Mn": {"Vzz_1e21_V_per_m2": 2.09, "asymmetry": 0.0, "isotope": "55Mn", "quadrupole_coupling_size_MHz": 16.7, "highest_NQR_line_MHz": 5.01}, "Al1": {"Vzz_1e21_V_per_m2": 1.93, "asymmetry": 0.0, "Vzz_axis": "along c", "isotope": "27Al", "quadrupole_coupling_size_MHz": 6.83, "highest_NQR_line_MHz": 2.05}, "Al2": {"Vzz_1e21_V_per_m2": 3.99, "asymmetry": 0.55, "Vzz_axis": "at right angles to c", "isotope": "27Al", "quadrupole_coupling_size_MHz": 14.1, "highest_NQR_line_MHz": 4.03}}}, "ground_state": {"method": "r²SCAN", "program": "dft", "energy_above_hull_meV_per_atom": 66, "magnetic_order": "antiferromagnetic"}, "notes_on_the_results": {"notes": ["By Löwdin's projections, Al1's p orbital along the axis of Vzz holds 0.66 electrons, and the two across it 0.77 each on average; Al2's p orbital along the axis of Vzz holds 0.60 electrons, and the two across it 0.81 each on average. These counts move charge from anions to cations, so they compare only between sites with like neighbours, and to about 0.03 electron. In our tests such counts followed large changes of a gradient, but not always those of about 10%.", "At Zr and Mn, a coarser mesh of k-points may change the gradient by up to a quarter, or by 0.04 × 10²¹ V/m² where it is small.", "The remaining notes are on the crystal's structure and ground state.", "Against the structure on which the magnetic orders were first compared, the lowest one's relaxation strains the crystal by up to 1.9%."]}, "run_times": {"this_property": ["r²SCAN single point with electric field gradients, 2 runs (14 atoms, spin-polarised): 15 s (392 k-points) and 23 s (864 k-points) on 16 vCPUs (AMD EPYC).", "r²SCAN single point (14 atoms, 400 k-points, spin-polarised): 20 s on 16 vCPUs (AMD EPYC).", "Together these used 15 vCPU-minutes."]}}